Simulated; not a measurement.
{"formula": "C6H18F4O2P2Si", "space_group": "P2_1/c", "property": "orbital make-up of the electronic states", "method": {"name": "r²SCAN+rVV10, with Löwdin's projections of the states", "program": "our DFT code", "known_error": "In our tests on 61 crystals, our DFT code and VASP agreed within 0.05 eV on a centre and 1 point on a share nine times in ten, but another choice of orbitals often changes a share by 10 to 60% of itself, and typically moves a centre by 0.1 eV, or by 0.3 for an early metal's d and 0.7 for a metal's p."}, "notes": ["Our DFT code projects the states on free atoms' orbitals, made orthogonal by Löwdin's method, and our own script averages over energy, so counts and shares are approximate.", "A shell's centre is the mean energy of the middle 80% of its filled states, over all its element's atoms, and its marks are the means around their 10% and 90% points. Its count includes its share of the bonds, so a formally empty shell has one too.", "Energies are from the valence-band top, and states are counted down to −12 eV. A shell may have gaps between its marks, so its centre is a mean and needn't be a level. Weight in a distant band can pull a mark far out, and the centre too.", "The shares of the highest filled and the lowest empty state are means over any states that are degenerate with them. Those within 0.3 eV can differ, since a flatter band nearby can outweigh that state.", "The remaining notes are on the crystal's structure and ground state.", "In a crystal of molecules, the gap in r²SCAN+rVV10 was typically 35 to 45% narrower than by G₀W₀ in our tests."], "caution": "Some of these results are doubtful; see the notes after them.", "values": {"filled_shells": {"H 1s": {"electrons_per_atom": 0.7, "centre_eV": -4.74, "lower_mark_eV": -11.3, "upper_mark_eV": -2.1}, "Si 3p": {"electrons_per_atom": 0.7, "centre_eV": -4.89, "lower_mark_eV": -7.4, "upper_mark_eV": -3.0}, "C 2p": {"electrons_per_atom": 3.6, "centre_eV": -3.21, "lower_mark_eV": -5.0, "upper_mark_eV": -1.2}, "P 3p": {"electrons_per_atom": 2.0, "centre_eV": -5.07, "lower_mark_eV": -11.3, "upper_mark_eV": -1.7}, "O 2p": {"electrons_per_atom": 5.0, "centre_eV": -2.33, "lower_mark_eV": -6.8, "upper_mark_eV": -0.2}, "F 2p": {"electrons_per_atom": 5.7, "centre_eV": -2.27, "lower_mark_eV": -4.6, "upper_mark_eV": -0.7}}, "shares_within_0.3_eV_of_the_valence_band_top_percent": {"O 2p": 55, "F 2p": 20, "C 2p": 19, "H 1s": 2, "P 3p": 1, "the rest": 3}, "shares_within_0.3_eV_of_the_conduction_band_bottom_percent": {"H 1s": 44, "C 2p": 3, "P 3p": 2, "the rest": 50}, "shares_of_the_highest_filled_state_percent": {"O 2p": 54, "F 2p": 20, "C 2p": 20, "H 1s": 2, "P 3p": 1, "the rest": 3}, "shares_of_the_lowest_empty_state_percent": {"H 1s": 45, "C 2p": 2, "P 3p": 1, "the rest": 52}}, "structure": {"cell": {"a": 6.138, "b": 9.343, "c": 11.269, "beta": 116.39}, "sites": [["H", "4e", 0.1587, 0.2128, 0.4212], ["H", "4e", 0.174, 0.0849, 0.6353], ["H", "4e", 0.1915, 0.707, 0.9117], ["H", "4e", 0.2803, 0.1993, 0.3047], ["H", "4e", 0.2838, 0.0472, 0.4004], ["H", "4e", 0.2788, 0.59, 0.1209], ["H", "4e", 0.2804, 0.681, 0.7809], ["H", "4e", 0.4516, 0.0181, 0.7627], ["H", "4e", 0.4625, 0.7118, 0.4227], ["Si", "2a", 0, 0, 0], ["C", "4e", 0.1818, 0.1426, 0.3502], ["C", "4e", 0.2684, 0.5107, 0.1895], ["C", "4e", 0.2783, 0.7452, 0.3554], ["P", "4e", 0.1115, 0.5898, 0.2736], ["O", "4e", 0.0981, 0.0202, 0.871], ["F", "4e", 0.1732, 0.1418, 0.0787], ["F", "4e", 0.2332, 0.6113, 0.5839]], "relaxed_in": "r²SCAN+rVV10", "starting_structure": "a measured one from the Crystallography Open Database"}, "ground_state": {"method": "r²SCAN+rVV10", "program": "our DFT code", "energy_above_hull_meV_per_atom": 0, "magnetic_order": "none"}, "notes_on_the_results": {"notes": ["What a shell has below the lowest energy that is counted, as in the 2s bands of N, O and F, is left out, so its count can be short. That limit may run through a band here, so the marks and centres of H 1s and P 3p may depend on it.", "The rest of the states lies in shells that aren't named, such as most elements' outer s, or in no orbital, as between the atoms. At the conduction-band bottom it is so large that the named shells are a poor description.", "The remaining notes are on the crystal's structure and ground state.", "Its volume ends 6% smaller than in the measured structure from which it began. The calculation leaves out thermal and zero-point expansion."]}, "run_times": {"this_property": ["Our DFT code, r²SCAN+rVV10 single point with density of states (66 atoms, 36 k-points, 324-point k-mesh for the density of states): 94 s on 16 vCPUs (Intel Xeon)."]}}